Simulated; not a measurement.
{"formula": "YCu2O4", "space_group": "C2/c", "property": "orbital make-up of the electronic states", "method": {"name": "r²SCAN, with Löwdin's projections of the states", "program": "our DFT code", "known_error": "In our tests on 61 crystals, our DFT code and VASP agreed within 0.05 eV on a centre and 1 point on a share nine times in ten, but another choice of orbitals often changes a share by 10 to 60% of itself, and typically moves a centre by 0.1 eV, or by 0.3 for an early metal's d and 0.7 for a metal's p."}, "notes": ["Our DFT code projects the states on free atoms' orbitals, made orthogonal by Löwdin's method, and our own script averages over energy, so counts and shares are approximate.", "A shell's centre is the mean energy of the middle 80% of its filled states, over all its element's atoms, and its marks are the means around their 10% and 90% points. Its count includes its share of the bonds, so a formally empty shell has one too.", "What a shell has below the lowest energy that is counted, as in the 2s bands of N, O and F, is left out, so its count can be short.", "Energies are from the valence-band top, and states are counted down to −12 eV. A shell may have gaps between its marks, so its centre is a mean and needn't be a level. Weight in a distant band can pull a mark far out, and the centre too.", "The shares of the highest filled and the lowest empty state are means over any states that are degenerate with them. Those within 0.3 eV can differ, since a flatter band nearby can outweigh that state.", "The rest of the states lies in shells that aren't named, such as most elements' outer s, or in no orbital, as between the atoms. Most metals' empty p shells aren't projected on, so their neighbours' counts and shares take in part of that weight.", "The d shell of Y is wide enough to take in part of the neighbours' states, so its weight in the filled states can be too high.", "The remaining notes are on the crystal's structure and ground state.", "r²SCAN can choose the wrong magnetic order, or give one to a crystal that really has none."], "caution": "The crystal's structure or ground state is in some doubt; see the notes after the results.", "structure": {"cell": {"a": 7.847, "b": 9.557, "c": 5.601, "beta": 133.7}, "sites": [["Y", "4e", 0, 0.3752, 0.25], ["Cu", "4a", 0, 0, 0], ["Cu", "4c", 0.25, 0.25, 0], ["O", "8f", 0.1536, 0.1785, 0.1951], ["O", "8f", 0.2104, 0.4251, 0.0997]], "relaxed_in": "r²SCAN", "starting_structure": "a calculated one from the Materials Project"}, "values": {"filled_shells": {"Y 4d": {"electrons_per_atom": 1.1, "centre_eV": -3.86, "lower_mark_eV": -6.2, "upper_mark_eV": -1.5}, "Cu 3d": {"electrons_per_atom": 9.1, "centre_eV": -3.18, "lower_mark_eV": -5.6, "upper_mark_eV": -1.4}, "O 2p": {"electrons_per_atom": 5.0, "centre_eV": -3.53, "lower_mark_eV": -6.0, "upper_mark_eV": -1.3}}, "shares_within_0.3_eV_of_the_valence_band_top_percent": {"O 2p": 54, "Cu 3d": 37, "Y 4d": 3, "the rest": 5}, "shares_within_0.3_eV_of_the_conduction_band_bottom_percent": {"O 2p": 49, "Cu 3d": 41, "Y 4d": 3, "the rest": 6}, "shares_of_the_highest_filled_state_percent": {"O 2p": 59, "Cu 3d": 34, "Y 4d": 2, "the rest": 4}, "shares_of_the_lowest_empty_state_percent": {"O 2p": 47, "Cu 3d": 43, "Y 4d": 2, "the rest": 8}}, "ground_state": {"method": "r²SCAN", "program": "our DFT code", "energy_above_hull_meV_per_atom": 0, "magnetic_order": "antiferromagnetic"}, "notes_on_the_results": {"notes": ["The remaining notes are on the crystal's structure and ground state.", "Without a U, the gap in r²SCAN of a compound with moments on an open d shell can be several times too narrow."]}, "run_times": {"this_property": ["Our DFT code, r²SCAN single point with density of states (14 atoms, 6×6×6 k-mesh, 12×12×12 k-mesh for the density of states, spin-polarised): 98 s on 16 vCPUs (AMD EPYC)."]}}